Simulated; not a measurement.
{"formula": "C10H12Nd2O14", "space_group": "P-1", "property": "relaxed structure and formation energy", "method": {"name": "r²SCAN+rVV10", "program": "our DFT code", "known_error": "On molecular and organic crystals with hydrogen in our tests, none with a Hubbard U, it put 14 formation energies 0.1 eV per atom below their measured enthalpies, and made volumes 5% too small, on average. Its competing phases and elements may have used any of our builds. Put on one zero, their energies agreed within 0.13 meV per atom in nine of ten, but about one magnetic run in fifty ended in another state."}, "notes": ["The hull is built from a list of measured and predicted phases of these elements, in the same method. Most of those were relaxed by a learned potential and then loosely by DFT, which in a few left the potential's cell as it was.", "The formation energy leaves out zero-point energy, which matters with so much hydrogen.", "An organic compound can lie far above the hull and still keep, since its bonds change only over high barriers.", "The groups are judged by their atoms' distances, and leave out bonds to metals.", "A label such as H1 counts that element's sites, in the structure's order.", "The formation energy is relative to double hcp Nd, H₂ molecules, graphite and O₂ molecules.", "Our list of phases has no other structure of this formula, so none was compared.", "Nd is calculated as trivalent, with its 4f electrons held in the core, so their moment and levels are left out. Its PAW file is pslibrary's, regenerated with an added f projector that was set by agreement with VASP.", "Holding 4f in the core leaves false steps in formation energy from one lanthanide to the next. In our tests against measurement, and relative to La₂O₃, the sesquioxides in plain r²SCAN are bound too weakly by 0.4 eV for each Pr, 0.25 for Nd and 0.1 for Sm, and too strongly by up to 0.1 for Tb to Er and 0.2 for Tm. Gd's and Lu's, with 4f in the valence, are 0.15 and 0.2 too weak on that scale. The steps are smaller in alloys. The energy above the hull mostly cancels these steps. A frozen 4f shell overstates the lanthanides' contraction. In our r²SCAN tests against measured cells, insulators' volumes were typically 2% too large with Pr or Nd and 1 to 2% too small with Dy to Tm, against 0.5% too large with Y, La or Lu.", "The gap in r²SCAN+rVV10 is usually too narrow, but the 4f levels that are left out, above all Pr's and Tb's, can really lie inside a wide gap, and make the real one narrower still."], "values": {"formation_energy_eV_per_atom": -1.262, "energy_above_hull_meV_per_atom": 89, "band_gap_eV": 4.13, "gap_is_direct": true, "least_direct_gap_eV": 4.13, "density_g_per_cm3": 2.9, "volume_Å3_per_atom": 9.71, "magnetic_order_without_4f_moments": "none", "covalent_groups_of_non_metals_per_formula_unit": {"C4H4O4": 2, "H2O": 2, "C2O4": 1}, "dimensions_of_bonding": 3, "is_polar": false, "nearest_neighbours_Å": {"H–O": 0.98, "H–C": 1.09, "C–O": 1.25, "Nd–O": 2.4}, "neighbours": {"Nd": "9 O at 2.40 to 2.73 Å", "H1, H2, H4 and H5": "1 C at 1.09 Å", "H3": "1 O at 0.98 Å, facing 1 O at 1.74 Å (O–H···O 167°)", "H6": "1 O at 0.98 Å, facing 1 O at 1.77 Å (O–H···O 162°)", "C1, C2 and C4": "2 O at 1.25 to 1.28 Å (119 to 126° apart) and 1 C at 1.50 to 1.54 Å", "C3 and C5": "2 H at 1.09 Å (105 to 108° apart) and 2 C at 1.50 to 1.52 Å (C–C–C 112 to 115°)", "O1": "1 C at 1.28 Å and 2 Nd at 2.40 and 2.73 Å", "O2, O3, O5 and O6": "1 C at 1.25 to 1.26 Å and 1 Nd at 2.45 to 2.51 Å", "O4": "1 C at 1.27 Å and 2 Nd at 2.44 and 2.57 Å", "O7": "2 H at 0.98 Å (105° apart) and 1 Nd at 2.47 Å"}, "shortest_distances_of_other_pairs_Å": {"Nd–C": 2.93}, "lowest_mixture_of_other_formulas": [{"formula": "H2O", "space_group": "R-3", "share_of_atoms": 0.434, "formation_energy_eV_per_atom": -1.067, "structure_is_from": "the Materials Project"}, {"formula": "C", "share_of_atoms": 0.197}, {"formula": "Nd2(CO3)3", "space_group": "I2_13", "share_of_atoms": 0.184, "formation_energy_eV_per_atom": -2.448, "structure_is_by_analogy": true}, {"formula": "Nd(CO3)(OH)", "space_group": "P2_12_12_1", "share_of_atoms": 0.184, "formation_energy_eV_per_atom": -2.371, "structure_is_from": "the Materials Project"}], "energy_above_that_mixture_meV_per_atom": 89}, "measured": ["Measured at 291 K: a = 6.879 Å, b = 7.620 Å, c = 8.040 Å, α = 102.28°, β = 104.13° and γ = 101.42° (Wang et al., Acta Crystallographica C, 2007; COD 2016280). The relaxed volume is 4.2% smaller. In the measured cell, the relaxed fractional coordinates put every atom within 0.29 Å of its measured place.", "Measured: volume 10.14 Å³/atom (291 K, diffraction)."], "structure": {"cell": {"a": 6.852, "b": 7.363, "c": 7.971, "alpha": 102.09, "beta": 104.39, "gamma": 100.54}, "sites": [["Nd", "2i", 0.0382, 0.1006, 0.282], ["H", "2i", 0.2017, 0.4784, 0.0433], ["H", "2i", 0.3302, 0.6504, 0.9571], ["H", "2i", 0.3817, 0.1438, 0.1047], ["H", "2i", 0.4439, 0.6679, 0.3595], ["H", "2i", 0.4501, 0.4671, 0.782], ["H", "2i", 0.5278, 0.2181, 0.302], ["C", "2i", 0.1187, 0.5384, 0.5225], ["C", "2i", 0.152, 0.7535, 0.1219], ["C", "2i", 0.2918, 0.6271, 0.0769], ["C", "2i", 0.3427, 0.1735, 0.7431], ["C", "2i", 0.484, 0.6577, 0.2345], ["O", "2i", 0.0564, 0.8248, 1.0023], ["O", "2i", 0.1308, 0.789, 0.2759], ["O", "2i", 0.1981, 0.6996, 0.6362], ["O", "2i", 0.2062, 0.0999, 0.5904], ["O", "2i", 0.2135, 0.4356, 0.4457], ["O", "2i", 0.3231, 0.1079, 0.8737], ["O", "2i", 0.3816, 0.1627, 0.23]], "relaxed_in": "r²SCAN+rVV10", "before_relaxation": {"source": "a measured one from the Crystallography Open Database", "space_group": "P-1", "cell": {"a": 6.879, "b": 7.62, "c": 8.04, "alpha": 102.28, "beta": 104.13, "gamma": 101.42}, "sites": [["Nd", "2i", 0.0377, 0.1096, 0.2886], ["H", "2i", 0.2063, 0.5099, 0.0464], ["H", "2i", 0.3343, 0.6555, 0.9756], ["H", "2i", 0.3546, 0.1539, 0.1155], ["H", "2i", 0.4371, 0.6836, 0.3412], ["H", "2i", 0.4735, 0.4453, 0.782], ["H", "2i", 0.4916, 0.2299, 0.3059], ["C", "2i", 0.1183, 0.5387, 0.5209], ["C", "2i", 0.1576, 0.7672, 0.1164], ["C", "2i", 0.2896, 0.6374, 0.0777], ["C", "2i", 0.3427, 0.17, 0.7425], ["C", "2i", 0.4783, 0.6667, 0.233], ["O", "2i", 0.0572, 0.8238, 0.9907], ["O", "2i", 0.1443, 0.8168, 0.2685], ["O", "2i", 0.1975, 0.7007, 0.6249], ["O", "2i", 0.2017, 0.1049, 0.5929], ["O", "2i", 0.2128, 0.4363, 0.4486], ["O", "2i", 0.3237, 0.1005, 0.8676], ["O", "2i", 0.3735, 0.1833, 0.2274]]}}, "notes_on_the_results": {"notes": ["DFT reaches this structure both by itself and after a learned potential has taken the relaxation's first steps. No distortion of lower symmetry was looked for, except any that an order of spins or orbitals brings, so the crystal may be unstable against one.", "Through its 9 O, Nd shares edges with 2 Nd. That count leaves out C.", "The relaxed crystal is itself among the listed phases, and the Materials Project or the COD lists a sample in its space group.", "No moments survive from a start with parallel spins.", "The band gap is direct, at the zone-boundary point k = (0.5, 0, 0). The valence bands are as high at the zone-boundary point k = (0.5, 0, −0.5), to within 0.01 eV. Here k is in the reciprocal axes of the conventional cell."]}, "run_times": {"relaxation_and_ground_state": ["The learned potential PET-OMat, first guess at the structure, which DFT may not use (38 atoms): 21 s on 4 vCPUs (AMD EPYC).", "Our DFT code, r²SCAN+rVV10 single point, 3 runs (38 atoms): from 9 s (36 k-points, spin-polarised) to 16 s (120 k-points) on 16 vCPUs (AMD EPYC), summing to 38 s.", "Our DFT code, r²SCAN+rVV10 relaxation, 3 runs (38 atoms): from 10 s (36 k-points, 2 steps) to 35 s (36 k-points, 12 steps) on 16 vCPUs, summing to 63 s.", "Our DFT code, r²SCAN+rVV10 single point with band energies, 2 runs (38 atoms, 36 k-points): 11 s (bands at 51 k-points) and 20 s (bands at 139 k-points) on 16 vCPUs (AMD EPYC).", "Together these used 37 vCPU-minutes."]}}